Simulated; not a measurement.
{"formula": "Ba2TbNbO6", "space_group": "I4/m", "property": "the electronic and static permittivities, Born charges and optical vibrations at Γ", "method": {"name": "the dielectric response, starting from the crystal as relaxed in revPBE", "program": "our DFT code", "run_in": "revPBE", "as_run": ["Our DFT code calculated the response to a field and the vibrations at Γ by perturbation theory in revPBE, for the relaxed crystal."], "by_quantity": ["birefringence: revPBE, of the electrons alone, at long wavelengths; in size", "refractive index: revPBE, of the electrons alone, at long wavelengths"], "in_general": "Perturbation theory gives the electronic permittivity and, except in most magnets, the Born charges. Where it can't take the ground state's functional, another stands in. Harmonic vibrations give the ions' part. Against measurements, r²SCAN's electronic permittivity was typically 5% off (HSE06's 2%), at worst 31% high or 66% low, and the top frequency 3%. Across 120 crystals, r²SCAN's static permittivity was typically 4% off below 20, and 21% above. Our DFT code gives the electrons' response and force constants. A repeat uses VASP. Our own scripts take slopes where runs give only forces or Berry phases, impose symmetry and sum rules, find the modes, and apply Gonze and Lee's formulas.", "caveats": ["Our PAW files hold the 4f electrons of Tb in the core, as those of a trivalent ion, so its 4f moments and levels are left out unless a method treats that shell by name."]}, "notes": ["Our DFT code calculated the response to a field and the vibrations at Γ by perturbation theory in revPBE, for the relaxed crystal."], "caution": "Some of these results are doubtful; see the notes after them.", "structure": {"cell": {"a": 6.05, "c": 8.623}, "sites": [["Ba", "4d", 0, 0.5, 0.25], ["Tb", "2a", 0, 0, 0], ["Nb", "2b", 0, 0, 0.5], ["O", "4e", 0, 0, 0.2654], ["O", "8h", 0.2326, 0.2993, 0]], "relaxed_in": "revPBE", "starting_structure": "a measured one from the Crystallography Open Database"}, "values": {"electronic_permittivity": 4.8, "static_permittivity": 67.2, "refractive_index": 2.191, "birefringence": 0.017, "lowest_optical_vibration_at_Γ_in_cm⁻¹": -21, "highest_vibration_at_Γ_without_the_longitudinal_shift_in_cm⁻¹": 744, "highest_vibration_at_Γ_with_the_longitudinal_shift_in_cm⁻¹": 744}, "notes_on_the_results": {"notes": ["Electronic permittivity ε∞, with the ions held: 4.78 in the plane of a and b and 4.85 along c, with a mean of 4.80. Well below the gap and above the vibrations, the mean gives a refractive index of 2.191, and the birefringence is 0.017, with the higher index for a field along c.", "Born charges in e, as means over directions: Ba +2.75, Tb +4.96, Nb +6.87, O1 −2.88 (principal values −4.82, −1.91 and −1.91), O2 −2.89 (principal values −4.77, −1.99 and −1.92).", "Static permittivity, with the ions free and the cell held: 71.9 in the plane of a and b and 57.9 along c, with a mean of 67.2. Of the 62.4 that the ions add to the mean, 27.2 comes from the vibration at 82 cm⁻¹ (kinetic energy 48% Ba and 39% O), 13.2 from that at 142 cm⁻¹ (57% Tb and 35% O) and 7.93 from that at 97 cm⁻¹ (52% Ba and 31% O). No mean frequency of the polar vibrations is given, since the lowest vibration came out imaginary.", "Optical vibrations at Γ, without the longitudinal shift, run from 21i to 744 cm⁻¹, and number 27. The lowest one's kinetic energy is 95% O, and the highest one's 100% O. With the field that a long polar wave brings, the polar vibrations reach 643 cm⁻¹ at most, so the highest frequency is still the 744 of one that isn't polar.", "The lowest frequency is too near zero to tell whether the crystal would distort, since for such a vibration a real one under 31 cm⁻¹ can't be told from an imaginary one.", "By site, the lowest vibration's kinetic energy is 51% O1 and 44% O2."], "on_the_method": {"caveats": ["No mean frequency of the polar vibrations is given, since the lowest vibration came out imaginary.", "The lowest frequency is too near zero to tell whether the crystal would distort, since for such a vibration a real one under 31 cm⁻¹ can't be told from an imaginary one."]}}, "run_times": {"this_calculation": ["Our DFT code, revPBE DFPT Γ-point phonons, permittivity and Born charges with their ground state (10 atoms, 4×4×4 k-mesh, 4×4×4 k-mesh for the field's response in a reduced basis, 288-point k-mesh for the sum of the electric susceptibility): 56 s on 16 vCPUs (Intel Xeon)."]}}